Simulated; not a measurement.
{"formula": "Y3CrAl3Ge2", "space_group": "P-62m", "property": "magnetic moments under pressure", "method": {"name": "r²SCAN, from cells of slightly less and more volume with the shape and atoms relaxed, at 0 K", "program": "dft", "known_error": "In our tests of r²SCAN on three strongly magnetic metals, the net moment's fall with pressure was within 12% of the measured one in two of them, but three times too small in YFe₂, and in 29 crystals whose d ln m/d ln V was 1 or more, another meta-GGA found no magnetic order in half, and typically differed by a factor of two in the rest."}, "notes": ["The remaining notes are on the crystal's structure and ground state.", "A non-collinear magnetic order, of which none was calculated, may be lower.", "r²SCAN can give a metal moments that are too large, or that the real one lacks, and can choose the wrong order."], "caution": "The crystal's structure or ground state is in some doubt; see the notes after the results.", "values": {"log_moment_slope_with_log_volume": 0.83, "hydrostatic_bulk_modulus_GPa": 86.3}, "structure": {"cell": {"a": 6.982, "c": 4.267}, "sites": [["Y", "3f", 0.4133, 0, 0], ["Cr", "1a", 0, 0, 0], ["Al", "3g", 0.764, 0, 0.5], ["Ge", "2d", "1/3", "2/3", 0.5]], "relaxed_in": "r²SCAN", "starting_structure": "a calculated one from the Alexandria database"}, "ground_state": {"method": "r²SCAN", "program": "dft", "energy_above_hull_meV_per_atom": 0, "magnetic_order": "antiferromagnetic"}, "notes_on_the_results": {"notes": ["With 2% less and more volume (steps of 0.02 in ln V), and the shape and atoms relaxed, in the same magnetic order, the pressure changes by +1.80 and −1.65 GPa, which is a bulk modulus of 86.3 GPa. Each 1% of volume changes a by 0.37% and c by 0.26%.", "The integral of the spin density's size, which is 0.50 μB per atom, changes by −1.68% when squeezed and by +1.65% when stretched, so d ln m/d ln V is 0.83.", "The remaining notes are on the crystal's structure and ground state.", "In its magnetic order, a distortion shifts atoms by up to 0.04 Å, which is averaged out in the structure that is given."]}, "run_times": {"this_property": ["r²SCAN relaxation in a fixed cell, 5 runs (36 atoms, 147 k-points, spin-polarised): from 74 s (2 steps) to 2.9 min (4 steps) on 16 vCPUs (AMD EPYC), summing to 11 min."]}}